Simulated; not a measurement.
{"formula": "La2NiPdN", "space_group": "P4/mmm", "property": "Bader charges", "method": {"name": "r²SCAN, with Bader's analysis of the density", "program": "our DFT code", "known_error": "In our tests on over 100 crystals, our DFT code's and VASP's mean charges of an element differed by 0.01 e in the median, and by about 0.3 e at most, in perchlorates, where our DFT code's match a calculation with all the electrons."}, "notes": ["A Bader charge is not an oxidation state: in a salt it's usually smaller, and in an alloy it also counts how the atoms share the space.", "Our own script averages the atoms' charges, and gives any maximum of the density on a bond between two like atoms of a non-metal or metalloid to those atoms.", "Electrons between the atoms, as in an electride, count as an atom's unless the density has a maximum there."], "caution": "The crystal's structure or ground state is in some doubt; see the notes after the results.", "structure": {"cell": {"a": 5.187, "c": 3.676}, "sites": [["La", "2e", 0, 0.5, 0.5], ["Ni", "1a", 0, 0, 0], ["Pd", "1c", 0.5, 0.5, 0], ["N", "1b", 0, 0, 0.5]], "relaxed_in": "r²SCAN", "starting_structure": "a calculated one from the Alexandria database"}, "values": {"mean_charges_e": {"La": 1.5, "Ni": -0.04, "Pd": -1.39, "N": -1.57}, "mean_basin_volumes_Å3": {"La": 21.4, "Ni": 16.2, "Pd": 27.8, "N": 12.0}}, "ground_state": {"method": "r²SCAN", "program": "our DFT code", "energy_above_hull_meV_per_atom": 98, "magnetic_order": "ferromagnetic"}, "notes_on_the_results": {"notes": ["The remaining notes are on the crystal's structure and ground state.", "DFT often gives a metal weak moments that the real one lacks, so this one's may not be real."]}, "run_times": {"this_property": ["Our DFT code, r²SCAN single point with Bader charges (5 atoms, 896 k-points, spin-polarised): 43 s on 4 vCPUs (AMD EPYC)."]}}